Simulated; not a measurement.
{"material": "SrTiO₃/K₀.₅Na₀.₅Nb₀.₅Sb₀.₅O₃ on SrTiO₃(001)", "family": "junctions of perovskite oxides", "design": {"substrate": "SrTiO3", "face": "001", "first": "SrTiO3", "second": "K0.5Na0.5Nb0.5Sb0.5O3"}, "junction": "SrTiO₃/K₀.₅Na₀.₅Nb₀.₅Sb₀.₅O₃ on SrTiO₃(001)", "structure": "perovskite", "substrate": "SrTiO₃", "face": "(001)", "method": {"program": "dft", "version": "0.2.0 for most permittivities and relaxations of superlattices", "settings": "PAW at 520 eV. Each layer is relaxed in r²SCAN as a strained bulk crystal. Its band edges are those of a dielectric-dependent hybrid, which is PBE0 with its share of exact exchange set once to the inverse of the layer's electronic permittivity in r²SCAN. r²SCAN adds the shifts from a finer k-mesh and from spin–orbit coupling. The potentials at the atoms of an r²SCAN superlattice line up the two layers, whose middles are held while the interfaces relax, and the barriers are the mean of its two interfaces'."}, "check_against_measurements": {"summary": "The barrier for holes was compared with five measured junctions (Schafranek et al., 2011; Treske et al., 2015; Baniecki et al., 2017; Kim et al., 2019; Hoffmann et al., 2026), which are too few for a verdict. Two of the five are photoemission values that their authors think 0.3 and 0.4 eV too small, and two more junctions were left out since laboratories disagree. Its mean error was 0.58 eV in a value, more than the measured values' mean size of 0.34 eV, and 0.43 eV in a change between two junctions, which beats predicting no change (0.73 eV) only through one of the five. Two barriers calculated as 1.1 eV were measured as 0.16 and 0.30 eV, and one calculated as −0.54 eV as 0.15 eV. HSE06, which hadn't been chosen beforehand, did better on the same five, with 0.37 eV in a value and 0.16 eV in a change. The barrier for electrons did worse than predicting no change, with a mean error of 1.2 eV on six junctions, whose values were derived from valence offsets and gaps, or from tunnelling fits that their authors call underestimates (Kim et al., 2017 and 2019; Cho et al., 2021). Alloys and the gaps are unchecked.", "properties": {"barrier for holes": {"bar": "missed, with too few cases, an error in a change of 0.43 eV, against a bar of 0.35 and 0.73 for predicting no change, and an error in a value of 0.58 eV, against a bar of 0.17", "least_change_taken_as_resolved": "0.75 eV"}}, "failed": {"barrier for electrons": "an error in a change of 0.83 eV, against a bar of 0.13 and 0.27 for predicting no change"}}, "warnings": "An alloy is one small ordered cell, the interfaces are undoped, and the atoms don't vibrate. Whether a layer could be grown, or would relax its strain, separate or take another structure, is untested. Each bulk layer keeps a centre of inversion, so a ferroelectric is calculated unpolarised. The superlattice's free planes can polarise. In five junctions with a titanate, barring their moves in the plane changed the r²SCAN line-up by up to 0.05 eV. Relaxed in the DFT code's r²SCAN, eleven alloys' lattice constants lay from 0.1% below to 0.8% above the interpolated ones, so an alloy's strains can be out by that much. Two B cations in equal amounts are in rock-salt order, whose gap may be far from a random alloy's. The layers share an AO plane at one interface and a BO₂ plane at the other, and the barriers are the mean of the two. Those planes leave no charge even where the cations' valences differ, so any electron gas is left out.", "definitions": "The barrier for electrons is the second layer's conduction edge less the first's, and that for holes is the first's valence edge less the second's. Of the four methods, the last is the result, and the only one that the check against measurements speaks of. The substrate only sets the lattice in the plane. Strain is positive under tension, against a lattice that in an alloy is interpolated linearly between calculated ones.", "barriers_from_the_first_layer_into_the_second_eV": {"r²SCAN": {"electrons": 0.631, "holes": 0.356}, "HSE06": {"electrons": 0.494, "holes": 0.449}, "dielectric-dependent hybrid": {"electrons": 0.691, "holes": 0.761}, "that hybrid with spin–orbit coupling": {"electrons": 0.703, "holes": 0.763}}, "calculated_alignment": "straddling (type I)", "layers": [{"material": "SrTiO₃", "is_an_ordered_model_of_an_alloy": false, "strains_along_the_cell_vectors_in_the_plane_percent": [0.0, 0.0], "principal_strains_in_the_plane_percent": [0.0, 0.0], "strain_along_the_growth_percent": -0.07, "mean_bonds_A": {"Ti–O": 1.955}, "mean_B_O_B_angles_degrees": {"in the plane": 174.8, "across the plane": 172.7}, "electronic_permittivity_r2scan": 5.65, "share_of_exact_exchange": 0.177, "orbitals_of_the_edges_r2scan": {"valence": {"O 2p": 0.995, "Ti 3d": 0.005}, "conduction": {"Ti 3d": 1.0}}, "gap_eV": {"r²SCAN": 2.306, "HSE06": 3.384, "dielectric-dependent hybrid": 3.457, "that hybrid with spin–orbit coupling": 3.447}, "structure_before_relaxing_A": {"symbols": ["O", "O", "O", "O", "O", "O", "O", "O", "O", "O", "O", "O", "Ti", "Ti", "Ti", "Ti", "Sr", "Sr", "Sr", "Sr"], "cell": [[5.524, 0.0, 0.0], [0.0, 5.524, 0.0], [0.0, 0.0, 7.812]], "positions": [[1.2429, 1.5191, -0.195303], [4.0049, 1.2429, 0.195303], [1.5191, 4.2811, -0.195303], [4.2811, 4.0049, 0.195303], [0.276196, 0.0, 1.953], [2.485804, 2.762, 1.953], [1.2429, 1.5191, 4.101303], [4.0049, 1.2429, 3.710697], [1.5191, 4.2811, 4.101303], [4.2811, 4.0049, 3.710697], [-0.276196, 0.0, 5.859], [3.038196, 2.762, 5.859], [0.0, 0.0, 0.0], [2.762, 2.762, 0.0], [0.0, 0.0, 3.906], [2.762, 2.762, 3.906], [2.762, 0.0, 1.953], [0.0, 2.762, 1.953], [2.762, 0.0, 5.859], [0.0, 2.762, 5.859]]}, "structure_after_relaxing_A": {"symbols": ["O", "O", "O", "O", "O", "O", "O", "O", "O", "O", "O", "O", "Ti", "Ti", "Ti", "Ti", "Sr", "Sr", "Sr", "Sr"], "cell": [[5.524, 0.0, 0.0], [0.0, 5.524, 0.0], [0.0, 0.0, 7.806598]], "positions": [[1.380011, 1.382032, 7.718395], [4.142011, 1.379968, 0.088204], [1.381989, 4.144032, 7.718395], [4.143989, 4.141968, 0.088204], [0.123908, 0.000296, 1.95165], [2.638092, 2.762296, 1.95165], [1.380011, 1.382032, 3.991503], [4.142011, 1.379968, 3.815095], [1.381989, 4.144032, 3.991503], [4.143989, 4.141968, 3.815095], [5.400092, -0.000296, 5.854949], [2.885908, 2.761704, 5.854949], [0.0, -0.0, -0.0], [2.762, 2.762, -0.0], [0.0, -0.0, 3.903299], [2.762, 2.762, 3.903299], [2.764419, -0.000317, 1.95165], [-0.002419, 2.761683, 1.95165], [2.759581, 0.000317, 5.854949], [0.002419, 2.762317, 5.854949]]}}, {"material": "K₀.₅Na₀.₅Nb₀.₅Sb₀.₅O₃", "is_an_ordered_model_of_an_alloy": true, "strains_along_the_cell_vectors_in_the_plane_percent": [-0.36, -0.36], "principal_strains_in_the_plane_percent": [-0.36, -0.36], "strain_along_the_growth_percent": 1.01, "mean_bonds_A": {"Nb–O": 1.972, "Sb–O": 1.967}, "mean_B_O_B_angles_degrees": {"in the plane": 169.9, "across the plane": 171.3}, "electronic_permittivity_r2scan": 4.32, "share_of_exact_exchange": 0.232, "orbitals_of_the_edges_r2scan": {"valence": {"O 2p": 0.999}, "conduction": {"O 2s": 0.189, "O 2p": 0.122, "Nb 4d": 0.383, "Sb 5s": 0.299}}, "gap_eV": {"r²SCAN": 3.293, "HSE06": 4.328, "dielectric-dependent hybrid": 4.91, "that hybrid with spin–orbit coupling": 4.912}, "structure_before_relaxing_A": {"symbols": ["O", "O", "O", "O", "O", "O", "O", "O", "O", "O", "O", "O", "Nb", "Sb", "Sb", "Nb", "K", "Na", "K", "Na"], "cell": [[5.524, 0.0, 0.0], [0.0, 5.524, 0.0], [0.0, 0.0, 7.857019]], "positions": [[1.2429, 1.5191, -0.196435], [4.0049, 1.2429, 0.196435], [1.5191, 4.2811, -0.196435], [4.2811, 4.0049, 0.196435], [0.276186, 0.0, 1.964255], [2.485814, 2.762, 1.964255], [1.2429, 1.5191, 4.124945], [4.0049, 1.2429, 3.732074], [1.5191, 4.2811, 4.124945], [4.2811, 4.0049, 3.732074], [-0.276186, 0.0, 5.892764], [3.038186, 2.762, 5.892764], [0.0, 0.0, 0.0], [2.762, 2.762, 0.0], [0.0, 0.0, 3.928509], [2.762, 2.762, 3.928509], [2.762, 0.0, 1.964255], [0.0, 2.762, 1.964255], [2.762, 0.0, 5.892764], [0.0, 2.762, 5.892764]]}, "structure_after_relaxing_A": {"symbols": ["O", "O", "O", "O", "O", "O", "O", "O", "O", "O", "O", "O", "Nb", "Sb", "Sb", "Nb", "K", "Na", "K", "Na"], "cell": [[5.524, 0.0, 0.0], [0.0, 5.524, 0.0], [8.8e-05, -0.000654, 7.919286]], "positions": [[1.266658, 1.501222, 7.769583], [4.057203, 1.295512, 0.000748], [1.466885, 4.227834, 7.918538], [4.257431, 4.022123, 0.149703], [0.08132, 0.126164, 1.982089], [2.631977, 2.683467, 1.977502], [1.260645, 1.494672, 4.10933], [4.058, 1.295366, 3.955548], [1.466088, 4.227979, 3.963738], [4.263443, 4.028674, 3.809957], [5.442768, -0.126819, 5.937198], [2.892111, 2.839879, 5.941785], [0.0, 0.0, -0.0], [2.762, 2.762, -0.0], [4.4e-05, -0.000327, 3.959643], [2.762044, 2.761673, 3.959643], [2.77959, -0.018279, 1.979885], [0.025076, 2.736157, 1.979694], [2.744498, 0.017624, 5.939402], [-0.024988, 2.787189, 5.939593]]}}], "superlattice": {"thicknesses_A": {"K₀.₅Na₀.₅Nb₀.₅Sb₀.₅O₃": 21.8, "SrTiO₃": 25.4}, "atoms_held": [1, 3, 6, 8, 11, 14, 17, 20, 23, 26, 29, 31, 34, 36, 39, 42, 45, 48, 51, 53, 56, 59, 63, 66, 70, 73, 76, 79, 82, 85, 89, 92, 95, 98, 102, 105, 108, 111, 115, 118], "structure_before_relaxing_A": {"symbols": ["O", "O", "O", "O", "O", "O", "O", "O", "O", "O", "O", "O", "O", "O", "O", "O", "O", "O", "O", "O", "O", "O", "O", "O", "O", "O", "O", "O", "O", "O", "O", "O", "O", "Nb", "Nb", "Nb", "Sb", "Sb", "Sb", "Sb", "Sb", "Nb", "Nb", "Nb", "K", "K", "K", "Na", "Na", "Na", "K", "K", "Na", "Na", "Na", "O", "O", "O", "O", "O", "O", "O", "O", "O", "O", "O", "O", "O", "O", "O", "O", "O", "O", "O", "O", "O", "O", "O", "O", "O", "O", "O", "O", "O", "O", "O", "O", "O", "O", "O", "O", "O", "O", "O", "Ti", "Ti", "Ti", "Ti", "Ti", "Ti", "Ti", "Ti", "Ti", "Ti", "Ti", "Ti", "Ti", "Sr", "Sr", "Sr", "Sr", "Sr", "Sr", "Sr", "Sr", "Sr", "Sr", "Sr", "Sr", "Sr"], "cell": [[5.524, 0.0, 0.0], [0.0, 5.524, 0.0], [0.000242, -0.001798, 47.14948]], "positions": [[1.266812, 1.500078, 46.999777], [1.266658, 1.501222, 7.769583], [1.266746, 1.500568, 15.688869], [4.057291, 1.294858, 7.920034], [4.057379, 1.294204, 15.83932], [1.467039, 4.22669, 47.148732], [1.466885, 4.227834, 7.918538], [1.466973, 4.22718, 15.837824], [4.257519, 4.021469, 8.068989], [4.257607, 4.020815, 15.988275], [0.08132, 0.126164, 1.982089], [0.081408, 0.12551, 9.901375], [0.081496, 0.124856, 17.820661], [2.631977, 2.683467, 1.977502], [2.632065, 2.682813, 9.896788], [2.632153, 2.682159, 17.816074], [1.260645, 1.494672, 4.10933], [1.260733, 1.494018, 12.028616], [1.260821, 1.493364, 19.947902], [4.058, 1.295366, 3.955548], [4.058088, 1.294712, 11.874834], [4.058176, 1.294058, 19.79412], [1.466088, 4.227979, 3.963738], [1.466176, 4.227325, 11.883024], [1.466264, 4.226671, 19.80231], [4.263443, 4.028674, 3.809957], [4.263531, 4.02802, 11.729243], [4.263619, 4.027366, 19.648529], [5.442768, 5.397181, 5.937198], [5.442856, 5.396527, 13.856484], [2.892111, 2.839879, 5.941785], [2.892199, 2.839225, 13.861071], [2.892287, 2.838571, 21.780357], [-0.0, 0.0, -0.0], [8.8e-05, 5.523346, 7.919286], [0.000176, 5.522692, 15.838572], [2.762088, 2.761346, 7.919286], [2.762176, 2.760692, 15.838572], [4.4e-05, 5.523673, 3.959643], [0.000132, 5.523019, 11.878929], [0.00022, 5.522365, 19.798215], [2.762044, 2.761673, 3.959643], [2.762132, 2.761019, 11.878929], [2.76222, 2.760365, 19.798215], [2.77959, 5.505721, 1.979885], [2.779678, 5.505067, 9.899171], [2.779766, 5.504413, 17.818457], [0.025076, 2.736157, 1.979694], [0.025164, 2.735503, 9.89898], [0.025252, 2.734849, 17.818266], [2.744498, 0.017624, 5.939402], [2.744586, 0.01697, 13.858688], [5.499012, 2.787189, 5.939593], [5.4991, 2.786535, 13.858879], [5.499188, 2.785881, 21.778165], [1.380253, 1.380234, 23.641483], [1.380253, 1.380234, 31.448081], [1.380253, 1.380233, 39.254679], [4.142253, 1.378169, 23.81789], [4.142253, 1.378169, 31.624488], [4.142253, 1.378169, 39.431086], [4.142011, 1.379968, 0.088204], [1.382231, 4.142233, 23.641483], [1.382231, 4.142234, 31.448081], [1.382231, 4.142234, 39.254679], [4.144231, 4.14017, 23.81789], [4.144231, 4.14017, 31.624488], [4.144231, 4.140169, 39.431086], [4.143989, 4.141968, 0.088204], [0.12415, 5.522498, 25.681336], [0.12415, 5.522498, 33.487934], [0.12415, -0.001502, 41.294532], [2.638334, 2.760498, 25.681336], [2.638334, 2.760498, 33.487934], [2.638334, 2.760498, 41.294532], [1.380253, 1.380233, 27.721189], [1.380253, 1.380234, 35.527787], [1.380253, 1.380233, 43.334385], [4.142253, 1.378169, 27.544781], [4.142253, 1.378169, 35.351379], [4.142253, 1.378169, 43.157977], [1.382231, 4.142234, 27.721189], [1.382231, 4.142234, 35.527787], [1.382231, 4.142234, 43.334385], [4.144231, 4.14017, 27.544781], [4.144231, 4.14017, 35.351379], [4.144231, 4.14017, 43.157977], [5.400334, 5.521906, 21.778037], [5.400334, 5.521906, 29.584635], [5.400334, 5.521906, 37.391233], [5.400334, 5.521906, 45.197831], [2.88615, 2.759905, 29.584635], [2.88615, 2.759905, 37.391233], [2.88615, 2.759905, 45.197831], [0.000242, 5.522202, 23.729686], [0.000242, 5.522202, 31.536284], [0.000242, 5.522202, 39.342882], [2.762242, 2.760202, 23.729686], [2.762242, 2.760201, 31.536284], [2.762242, 2.760201, 39.342882], [2.762, 2.762, -0.0], [0.000242, 5.522202, 27.632985], [0.000242, 5.522202, 35.439583], [0.000242, 5.522202, 43.246181], [2.762242, 2.760202, 27.632985], [2.762242, 2.760202, 35.439583], [2.762242, 2.760202, 43.246181], [2.764661, 5.521885, 25.681336], [2.764661, 5.521885, 33.487934], [2.764661, 5.521885, 41.294532], [5.521823, 2.759884, 25.681336], [5.521823, 2.759884, 33.487934], [5.521823, 2.759884, 41.294532], [2.759823, 5.522518, 21.778037], [2.759823, 5.522519, 29.584635], [2.759823, 5.522518, 37.391233], [2.759823, -0.001481, 45.197831], [0.002661, 2.760518, 29.584635], [0.002661, 2.760518, 37.391233], [0.002661, 2.760518, 45.197831]]}, "structure_after_relaxing_A": {"symbols": ["O", "O", "O", "O", "O", "O", "O", "O", "O", "O", "O", "O", "O", "O", "O", "O", "O", "O", "O", "O", "O", "O", "O", "O", "O", "O", "O", "O", "O", "O", "O", "O", "O", "Nb", "Nb", "Nb", "Sb", "Sb", "Sb", "Sb", "Sb", "Nb", "Nb", "Nb", "K", "K", "K", "Na", "Na", "Na", "K", "K", "Na", "Na", "Na", "O", "O", "O", "O", "O", "O", "O", "O", "O", "O", "O", "O", "O", "O", "O", "O", "O", "O", "O", "O", "O", "O", "O", "O", "O", "O", "O", "O", "O", "O", "O", "O", "O", "O", "O", "O", "O", "O", "O", "Ti", "Ti", "Ti", "Ti", "Ti", "Ti", "Ti", "Ti", "Ti", "Ti", "Ti", "Ti", "Ti", "Sr", "Sr", "Sr", "Sr", "Sr", "Sr", "Sr", "Sr", "Sr", "Sr", "Sr", "Sr", "Sr"], "cell": [[5.524, 0.0, 0.0], [0.0, 5.524, 0.0], [0.000242, -0.001798, 47.14948]], "positions": [[1.369529, 1.425969, 46.969754], [1.266658, 1.501222, 7.769583], [1.26585, 1.497633, 15.671883], [4.057291, 1.294858, 7.920034], [4.062097, 1.29783, 15.840016], [1.478109, 4.186985, 47.0504], [1.466885, 4.227834, 7.918538], [1.459776, 4.225007, 15.83293], [4.257519, 4.021469, 8.068989], [4.255408, 4.025139, 15.994357], [0.092476, 0.122703, 2.000052], [0.081408, 0.12551, 9.901375], [0.100104, 0.151047, 17.829995], [2.645883, 2.693816, 1.974177], [2.632065, 2.682813, 9.896788], [2.597364, 2.672086, 17.811437], [1.244782, 1.507142, 4.111889], [1.260733, 1.494018, 12.028616], [1.218011, 1.539239, 20.016883], [4.045165, 1.282197, 3.943777], [4.058088, 1.294712, 11.874834], [3.954657, 1.164854, 19.834154], [1.477384, 4.24092, 3.960981], [1.466176, 4.227325, 11.883024], [1.590495, 4.335404, 19.867315], [4.275085, 4.018134, 3.805091], [4.263531, 4.02802, 11.729243], [4.359409, 3.931862, 19.584795], [5.44029, 5.393577, 5.940801], [5.442856, 5.396527, 13.856484], [2.89496, 2.838671, 5.946407], [2.892199, 2.839225, 13.861071], [2.929896, 2.84946, 21.741719], [-0.036236, -0.022547, 0.050282], [8.8e-05, 5.523346, 7.919286], [0.0024, 5.524003, 15.833844], [2.762088, 2.761346, 7.919286], [2.760188, 2.759352, 15.842535], [-0.002529, 5.521787, 3.97563], [0.000132, 5.523019, 11.878929], [0.009702, 5.513107, 19.801827], [2.756364, 2.761314, 3.949423], [2.762132, 2.761019, 11.878929], [2.786576, 2.760294, 19.819196], [2.772694, 5.500274, 1.947525], [2.779678, 5.505067, 9.899171], [2.789746, 5.493682, 17.797263], [-0.025445, 2.718146, 1.999527], [0.025164, 2.735503, 9.89898], [0.046313, 2.718198, 17.773541], [2.743472, 0.018455, 5.941349], [2.744586, 0.01697, 13.858688], [5.49237, 2.787379, 5.950822], [5.4991, 2.786535, 13.858879], [5.516399, 2.837459, 21.956156], [1.377311, 1.353947, 23.600223], [1.380253, 1.380234, 31.448081], [1.388399, 1.382205, 39.240865], [4.125888, 1.342877, 23.779328], [4.142253, 1.378169, 31.624488], [4.154059, 1.373124, 39.414577], [4.110174, 1.330894, -0.053784], [1.392626, 4.12599, 23.711584], [1.382231, 4.142234, 31.448081], [1.399254, 4.149355, 39.26572], [4.116834, 4.135801, 23.88805], [4.144231, 4.14017, 31.624488], [4.164564, 4.138463, 39.43653], [4.25115, 4.036834, 0.092462], [0.122169, 5.56228, 25.671394], [0.12415, 5.522498, 33.487934], [0.132588, 0.03165, 41.290197], [2.638913, 2.682399, 25.68319], [2.638334, 2.760498, 33.487934], [2.659257, 2.727826, 41.284823], [1.400792, 1.340945, 27.748078], [1.380253, 1.380234, 35.527787], [1.417512, 1.358888, 43.351237], [4.162358, 1.379274, 27.57021], [4.142253, 1.378169, 35.351379], [4.185636, 1.39689, 43.18962], [1.363945, 4.10429, 27.691908], [1.382231, 4.142234, 35.527787], [1.379658, 4.126561, 43.281721], [4.125475, 4.139414, 27.519288], [4.144231, 4.14017, 35.351379], [4.145768, 4.164073, 43.119781], [5.38492, 5.353345, 21.752954], [5.400841, 5.497009, 29.583735], [5.400334, 5.521906, 37.391233], [5.430451, 5.451139, 45.191584], [2.885266, 2.769731, 29.583643], [2.88615, 2.759905, 37.391233], [2.890465, 2.824159, 45.179838], [0.00133, 5.60384, 23.723393], [0.000242, 5.522202, 31.536284], [-0.028565, 5.523896, 39.32615], [2.761982, 2.846071, 23.756826], [2.762242, 2.760201, 31.536284], [2.734509, 2.755771, 39.351537], [2.70996, 2.740368, 0.06342], [0.001438, 5.582722, 27.628554], [0.000242, 5.522202, 35.439583], [-0.036952, 5.512306, 43.200801], [2.762604, 2.811415, 27.634391], [2.762242, 2.760202, 35.439583], [2.722275, 2.756997, 43.275574], [2.762568, 5.571189, 25.68857], [2.764661, 5.521885, 33.487934], [2.74395, 5.5218, 41.281579], [5.522444, 2.812036, 25.656025], [5.521823, 2.759884, 33.487934], [5.503502, 2.757434, 41.284133], [2.756648, 5.558939, 21.90607], [2.761983, 5.535921, 29.587183], [2.759823, 5.522518, 37.391233], [2.739216, -0.007494, 45.15849], [0.002993, 2.779056, 29.581257], [0.002661, 2.760518, 37.391233], [-0.027641, 2.751542, 45.173794]]}}, "run_times": ["r²SCAN relaxation of a strained layer in the DFT code, 4 runs (20 atoms): 23 to 45 s each on 16 vCPUs (AMD EPYC).", "r²SCAN bands and permittivity of a strained layer in the DFT code, 2 runs (20 atoms): 263 to 458 s each on 16 vCPUs (AMD EPYC, Intel Xeon).", "r²SCAN, HSE06, dielectric-dependent hybrid and spin–orbit levels of a strained layer in the DFT code, 2 runs (20 atoms): 81 to 111 s each on 16 vCPUs (AMD EPYC).", "r²SCAN relaxation of the superlattice (120 atoms): 1,718 s on 16 vCPUs (AMD EPYC)."]}